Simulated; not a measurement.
{"formula": "CdTe", "space_group": "F-43m", "property": "surface energy and band edges", "of": {"face": "(3 3 1)", "terminations": ["Te, with Cd at 0.37 Å beneath it as cut", "Cd, with Te at 0.37 Å beneath it as cut"]}, "method": {"name": "r²SCAN+rVV10 on a slab", "program": "dft"}, "notes": ["The cut breaks 6.5 Cd–Te (2.82 Å) bonds per nm², for the two new faces together.", "The slab's two sides differ, so its energy and stress are their means, and any pair of numbers is in the order of the terminations.", "The slab is bare and stoichiometric. A learned potential (PET-OMat) chose its cut.", "The values leave out spin–orbit coupling.", "The remaining notes are on the crystal's structure and ground state.", "Without spin–orbit coupling, a narrow gap in r²SCAN+rVV10 of a compound of Sb, Te, Hg or Tl can be too wide as well as too narrow.", "With spin–orbit coupling a gap in r²SCAN+rVV10 is usually too narrow, so it needn't be nearer the real one than the gap without."], "caution": "Some of these results are doubtful; see the notes after them.", "values": {"mean_surface_energy_J_per_m2": null, "ionisation_energy_eV": null, "electron_affinity_eV": null}, "structure": {"cell": {"a": 6.52}, "sites": [["Cd", "4a", 0, 0, 0], ["Te", "4c", 0.25, 0.25, 0.25]], "relaxed_in": "r²SCAN+rVV10", "starting_structure": "a measured one from the Crystallography Open Database", "slab": {"atoms": 28, "thickness_A": 20.9, "surface_cell": {"a": 4.61, "b": 10.31, "gamma": 77.1}}}, "measured": ["The measured ionisation energy is 5.78 eV, on the (110) face (quoted by Ye, arXiv:1603.01428, 2016).", "The measured electron affinity is 4.28 eV (quoted by Devi et al., Beilstein Journal of Nanotechnology, 2025).", "A measured value depends on the face, and on how clean and flat the surface was."], "ground_state": {"method": "r²SCAN+rVV10", "program": "dft", "energy_above_hull_meV_per_atom": 0, "magnetic_order": "none"}, "notes_on_the_results": {"notes": ["As cut, the slab seems to have an electric field inside, from a polar cut or from charge that passes between its sides, and it wasn't relaxed. Another termination of this face needn't have one. Such a field tilts a slab's levels, and makes its energy depend on its thickness. So its figures are unreliable, and none is given as a value."], "on_the_method": {"known_error": "None applies, since it gives no value."}}, "run_times": {"this_property": ["The learned potential PET-OMat, screening and relaxations of candidate slabs, 4 runs (at most 128 atoms): from 16 s (1 face) to 38 s (7 faces) on 16 vCPUs, summing to 2.1 min.", "r²SCAN+rVV10 relaxation in a fixed cell, 4 runs (cell with vacuum): from 67 s (14 atoms, 12 k-points, 4 steps) to 2.7 min (28 atoms, 9 k-points, 3 steps) on 16 vCPUs (AMD EPYC), summing to 7.3 min.", "r²SCAN+rVV10 single point, 10 runs: from 6 s (4 atoms, 128 k-points) to 2.9 min (20 atoms, 16 k-points, cell with vacuum) on 4 vCPUs (AMD EPYC), summing to 9.1 min.", "r²SCAN+rVV10 single point, 9 runs: from 19 s (2 atoms, 3,168 k-points) to 13 min (28 atoms, 72 k-points, cell with vacuum) on 16 vCPUs, summing to 32 min.", "r²SCAN+rVV10 single point (64 atoms, 30 k-points, cell with vacuum): 13 min on 32 vCPUs (AMD EPYC).", "r²SCAN+rVV10 single point with band energies, 2 runs (cell with vacuum): 88 s (20 atoms, 20 k-points, bands at 22 k-points) and 2.6 min (28 atoms, 16 k-points, bands at 16 k-points) on 16 vCPUs (AMD EPYC).", "r²SCAN+rVV10 single point with band energies, 2 runs (2 atoms, bands at 1 k-point): 3 s (5×5×5 k-mesh) and 4 s (6×6×6 k-mesh) on 4 vCPUs (AMD EPYC).", "HSE06 single point, 3 runs: from 14 s (2 atoms, 6×6×6 k-mesh) to 3.5 min (20 atoms, 4 k-points, cell with vacuum) on 16 vCPUs, summing to 6.3 min.", "Together these used 21 vCPU-hours.", "These runs were for 5 cuts of its faces together."]}}